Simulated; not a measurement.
{"formula": "Mg2TiAu3", "space_group": "P4/mmm", "property": "relaxed structure and formation energy", "method": {"name": "r²SCAN", "program": "our DFT code", "known_error": "On alloys and other crystals with few anions or none in our tests, it missed measured formation enthalpies by 0.05 eV per atom and volumes by 1.5% on average. Its competing phases and elements may have used any of our builds. Put on one zero, their energies agreed within 0.13 meV per atom in nine of ten, but about one magnetic run in fifty ended in another state."}, "notes": ["A learned potential took the relaxation's first steps, and DFT finished it. No distortion of lower symmetry was looked for, except any that an order of spins or orbitals brings, so the crystal may be unstable against one.", "The values with spin–orbit coupling rest on a further run, with no atom moved and the spins started along c. All the others leave it out. In our tests on six compounds, our DFT code and VASP differed by 0.01 eV per atom on average in the coupling's effect on the formation energy.", "The hull is built from a list of measured and predicted phases of these elements, in the same method. Most of those were relaxed by a learned potential and then loosely by DFT, which in a few left the potential's cell as it was.", "In our tests the cohesive energies of 22 transition metals missed by 0.4 eV per atom on average, and a compound carries its elements' errors in proportion.", "The states at the Fermi level are averaged over about 0.1 eV.", "A label such as Au1 counts that element's sites, in the structure's order.", "The formation energy is relative to hcp Mg, ω-Ti (lower in r²SCAN than its usual form) and fcc Au.", "Our list of phases has no other structure of this formula, so none was compared.", "r²SCAN can give a metal moments that are too large, or that the real one lacks, and can choose the wrong order."], "structure": {"cell": {"a": 3.149, "c": 10.489}, "sites": [["Mg", "2g", 0, 0, 0.3333], ["Ti", "1a", 0, 0, 0], ["Au", "1d", 0.5, 0.5, 0.5], ["Au", "2h", 0.5, 0.5, 0.1655]], "relaxed_in": "r²SCAN", "before_relaxation": {"source": "a calculated one from the Alexandria database", "space_group": "P4/mmm", "cell": {"a": 3.227, "c": 10.271}, "sites": [["Mg", "2g", 0, 0, 0.3314], ["Ti", "1a", 0, 0, 0], ["Au", "1d", 0.5, 0.5, 0.5], ["Au", "2h", 0.5, 0.5, 0.1623]]}}, "values": {"formation_energy_eV_per_atom": -0.545, "energy_above_hull_meV_per_atom": 21, "cohesive_energy_eV_per_atom": 3.61, "band_gap_eV": 0.0, "states_at_fermi_level_per_eV_per_atom": 0.45, "unenhanced_sommerfeld_coefficient_mJ_per_K2_per_mol_of_atoms": 1.07, "density_g_per_cm3": 10.98, "volume_Å3_per_atom": 17.33, "magnetic_order": "antiferromagnetic", "kind_of_order_is_decided_in_this_method": true, "net_moment_μB_per_formula_unit": 0.0, "formation_energy_with_spin_orbit_eV_per_atom": -0.562, "band_gap_with_spin_orbit_eV": 0.0, "states_at_fermi_level_with_spin_orbit_per_eV_per_atom": 0.47, "dimensions_of_bonding": 3, "is_polar": false, "nearest_neighbours_Å": {"Ti–Au": 2.82, "Mg–Au": 2.83}, "neighbours": {"Mg": "8 Au (4 at 2.83 and 4 at 2.84 Å) and 4 Mg at 3.15 Å", "Ti": "8 Au at 2.82 Å and 4 Ti at 3.15 Å", "Au1": "8 Mg at 2.83 Å and 4 Au at 3.15 Å", "Au2": "4 Ti at 2.82 Å, 4 Mg at 2.84 Å and 4 Au at 3.15 Å"}, "shortest_distances_of_other_pairs_Å": {"Mg–Ti": 3.5}, "lowest_mixture_of_other_formulas": [{"formula": "MgAu", "space_group": "Pm-3m", "share_of_atoms": 0.667, "formation_energy_eV_per_atom": -0.61, "structure_is_from": "the Materials Project"}, {"formula": "TiAu", "space_group": "Pmma", "share_of_atoms": 0.333, "formation_energy_eV_per_atom": -0.478, "structure_is_from": "the Materials Project"}], "energy_above_that_mixture_meV_per_atom": 21}, "repeats": [{"of": "relaxation and ground state", "report": ["VASP relaxed Mg₂TiAu₃ again in r²SCAN, from our DFT code's structure but with its own starting spins, with VASP's own PAW files and energies of the elements. Our DFT code's values are in brackets.", "It has space group P4/mmm, with a = 3.157 Å (3.149 Å), c = 10.410 Å (10.489 Å), and no atom shifted by more than 0.011 Å within the cell.", "Formation energy: −0.551 eV per atom (−0.545).", "Volume: 17.29 Å³ per atom (17.33).", "Gap: 0.00 eV (0.00).", "Net moment: 1.16 μB per formula unit (0.00).", "Largest site moment: 0.86 μB (0.80).", "Magnetism: undecided, since the lowest states are too close to rank with confidence. One has opposed spins and no net moment, and the results here are for another, which is ferromagnetic, with a net moment of 1.16 μB per formula unit (μ₀M = 0.130 T). The moments within atomic spheres, whose radii are about 0.4 of each atom's shortest bond and so grow with it, are Ti 0.86, Au2 0.03 μB.", "This is the lowest state found from nine collinear starts. On the structure relaxed from parallel spins, rougher runs with fewer k-points give the states these energies in meV per Ti, by the share of Ti–Ti pairs that are opposed: parallel, 0; none at 3.15 Å, none at 4.45 Å and all at 10.48 Å, +4.7; 1/4 at 3.15 Å, half at 4.45 Å and none at 10.48 Å, +24; half at 3.15 Å, half at 4.45 Å and none at 10.48 Å, +50; all at 3.15 Å, none at 4.45 Å and none at 10.48 Å, +132. With each relaxed and with the full k-points, the best other state lies 6.1 meV per Ti higher. The list leaves out further states, from +59 up."], "run_times": {"this_calculation": ["The learned potential PET-OMat, finite-difference Hessian to precondition DFT's relaxation, 5 runs: from 7 s (6 atoms) to 12 s (24 atoms) on 4 vCPUs (AMD EPYC), summing to 48 s."]}}], "run_times": {"relaxation_and_ground_state": ["The learned potential PET-MAD, first guess at the structure, which DFT may not use (6 atoms): 12 s on 4 vCPUs (AMD EPYC).", "Our DFT code, r²SCAN single point, 10 runs: from 8 s (6 atoms, 100 k-points, spin-polarised) to 39 s (12 atoms, 256 k-points, spin-polarised, light settings) on 4 vCPUs (AMD EPYC), summing to 3.6 min.", "Our DFT code, r²SCAN single point, 5 runs (spin-polarised): from 15 s (12 atoms, 256 k-points, light settings) to 39 s (24 atoms, 128 k-points, light settings) on 16 vCPUs (AMD EPYC), summing to 1.9 min.", "Our DFT code, r²SCAN relaxation, 3 runs (spin-polarised): from 11 s (6 atoms, 392 k-points, 5 steps) to 20 s (12 atoms, 484 k-points, 4 steps) on 16 vCPUs (AMD EPYC), summing to 48 s.", "Our DFT code, r²SCAN single point with band energies (12 atoms, 484 k-points, bands at 126 k-points, spin-polarised): 24 s on 16 vCPUs (AMD EPYC).", "Our DFT code, r²SCAN single point with density of states (12 atoms, 98 k-points, 784-point k-mesh for the density of states, spin-polarised): 15 s on 16 vCPUs (AMD EPYC).", "Our DFT code, r²SCAN+SOC single point with density of states (12 atoms, 98 k-points, 784-point k-mesh for the density of states): 38 s on 16 vCPUs (AMD EPYC).", "Together these used 79 vCPU-minutes."]}}